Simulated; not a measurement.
{"formula": "LiPrO2", "space_group": "P2_1/c", "property": "infrared spectrum", "method": {"name": "r²SCAN, from the harmonic vibrations at Γ and the Born charges", "program": "our DFT code", "known_error": "In our tests of r²SCAN on 200 measured infrared and Raman lines of 41 crystals, half of the frequencies were within 1.6% and nine in ten within 7%, soft ones worst, but no intensity was compared with a measurement; none of those tests used our PAW files with 4f in the core."}, "notes": ["By symmetry, the optical modes are 12Ag + 12Bg, seen in Raman spectra alone; and 11Au + 10Bu, seen in infrared spectra alone.", "Only a few kinds of bond are examined in naming a mode's motion, so it may also stretch others.", "The lines are at their harmonic, transverse frequencies. Stability away from Γ wasn't calculated. Intensities are areas, averaged over directions and for a mole of the formula as it's written. A relative one has the largest as 100, and is null where symmetry forbids the line. Brackets give the direction of the field that is absorbed. Only the main shares of the kinetic energy are given.", "The remaining notes are on the crystal's structure and ground state.", "Pr is calculated as trivalent, with its 4f electrons held in the core, so their moment and levels are left out. Its PAW file is pslibrary's, regenerated with an added f projector that was set by agreement with VASP.", "Pr's filled 4f level can really lie above the anions' bands, and narrow the gap greatly.", "The gap in r²SCAN is usually too narrow, unless a real 4f level lies inside it."], "caution": "Some of these results are doubtful; see the notes after them.", "structure": {"cell": {"a": 5.813, "b": 6.146, "c": 5.827, "beta": 102.26}, "sites": [["Li", "4e", 0.1638, 0.1418, 0.1888], ["Pr", "4e", 0.2989, 0.57, 0.1984], ["O", "4e", 0.0733, 0.6305, 0.7961], ["O", "4e", 0.4084, 0.2386, 0.9838]], "relaxed_in": "r²SCAN", "starting_structure": "a calculated one from the Materials Project"}, "values": {"infrared_active_lines": 21, "strongest_line_cm-1": 266, "its_intensity_km_per_mol": 626, "total_intensity_km_per_mol": 3027, "highest_polar_longitudinal_frequency_cm-1": 667, "lines": [{"frequency_cm-1": 110, "symmetry": "Au (∥ b)", "relative_intensity": 0, "raman_active": false, "kinetic_energy": "Pr 96%"}, {"frequency_cm-1": 115, "symmetry": "Ag", "relative_intensity": null, "raman_active": true, "kinetic_energy": "Pr 85%"}, {"frequency_cm-1": 123, "symmetry": "Bg", "relative_intensity": null, "raman_active": true, "kinetic_energy": "Pr 86%"}, {"frequency_cm-1": 130, "symmetry": "Bg", "relative_intensity": null, "raman_active": true, "kinetic_energy": "Pr 96%"}, {"frequency_cm-1": 130, "symmetry": "Ag", "relative_intensity": null, "raman_active": true, "kinetic_energy": "Pr 97%"}, {"frequency_cm-1": 143, "symmetry": "Au (∥ b)", "relative_intensity": 0, "raman_active": false, "kinetic_energy": "Pr 91%"}, {"frequency_cm-1": 158, "symmetry": "Ag", "relative_intensity": null, "raman_active": true, "kinetic_energy": "Pr 89%"}, {"frequency_cm-1": 159, "symmetry": "Bg", "relative_intensity": null, "raman_active": true, "kinetic_energy": "Pr 76%, Li 19%"}, {"frequency_cm-1": 182, "symmetry": "Bu (⊥ b)", "relative_intensity": 8, "raman_active": false, "kinetic_energy": "Pr 76%, Li 22%"}, {"frequency_cm-1": 204, "symmetry": "Bu (⊥ b)", "relative_intensity": 13, "raman_active": false, "kinetic_energy": "Li 58%, O 24%, Pr 18%", "motion": "stretches Li–O"}, {"frequency_cm-1": 211, "symmetry": "Ag", "relative_intensity": null, "raman_active": true, "kinetic_energy": "Li 48%, O 41%"}, {"frequency_cm-1": 229, "symmetry": "Au (∥ b)", "relative_intensity": 0, "raman_active": false, "kinetic_energy": "Li 66%, O 27%", "motion": "stretches Li–O"}, {"frequency_cm-1": 245, "symmetry": "Bu (⊥ b)", "relative_intensity": 74, "raman_active": false, "kinetic_energy": "O 88%"}, {"frequency_cm-1": 255, "symmetry": "Ag", "relative_intensity": null, "raman_active": true, "kinetic_energy": "O 97%"}, {"frequency_cm-1": 258, "symmetry": "Bu (⊥ b)", "relative_intensity": 88, "raman_active": false, "kinetic_energy": "O 76%, Pr 17%"}, {"frequency_cm-1": 260, "symmetry": "Bg", "relative_intensity": null, "raman_active": true, "kinetic_energy": "Li 37%, Pr 33%, O 30%"}, {"frequency_cm-1": 266, "symmetry": "Au (∥ b)", "relative_intensity": 100, "raman_active": false, "kinetic_energy": "O 73%, Pr 21%"}, {"frequency_cm-1": 279, "symmetry": "Bu (⊥ b)", "relative_intensity": 69, "raman_active": false, "kinetic_energy": "O 88%"}, {"frequency_cm-1": 282, "symmetry": "Ag", "relative_intensity": null, "raman_active": true, "kinetic_energy": "O 90%"}, {"frequency_cm-1": 287, "symmetry": "Bu (⊥ b)", "relative_intensity": 14, "raman_active": false, "kinetic_energy": "O 80%"}, {"frequency_cm-1": 296, "symmetry": "Ag", "relative_intensity": null, "raman_active": true, "kinetic_energy": "O 62%, Li 35%"}, {"frequency_cm-1": 302, "symmetry": "Au (∥ b)", "relative_intensity": 4, "raman_active": false, "kinetic_energy": "O 97%"}, {"frequency_cm-1": 307, "symmetry": "Bg", "relative_intensity": null, "raman_active": true, "kinetic_energy": "O 94%"}, {"frequency_cm-1": 346, "symmetry": "Au (∥ b)", "relative_intensity": 7, "raman_active": false, "kinetic_energy": "O 87%"}, {"frequency_cm-1": 347, "symmetry": "Bg", "relative_intensity": null, "raman_active": true, "kinetic_energy": "O 76%, Li 22%"}, {"frequency_cm-1": 353, "symmetry": "Bg", "relative_intensity": null, "raman_active": true, "kinetic_energy": "O 94%"}, {"frequency_cm-1": 358, "symmetry": "Au (∥ b)", "relative_intensity": 3, "raman_active": false, "kinetic_energy": "O 94%"}, {"frequency_cm-1": 365, "symmetry": "Ag", "relative_intensity": null, "raman_active": true, "kinetic_energy": "O 87%"}, {"frequency_cm-1": 370, "symmetry": "Ag", "relative_intensity": null, "raman_active": true, "kinetic_energy": "O 98%"}, {"frequency_cm-1": 378, "symmetry": "Au (∥ b)", "relative_intensity": 4, "raman_active": false, "kinetic_energy": "O 83%, Li 16%"}, {"frequency_cm-1": 415, "symmetry": "Ag", "relative_intensity": null, "raman_active": true, "kinetic_energy": "O 88%"}, {"frequency_cm-1": 430, "symmetry": "Bu (⊥ b)", "relative_intensity": 26, "raman_active": false, "kinetic_energy": "O 76%, Li 24%"}, {"frequency_cm-1": 439, "symmetry": "Bg", "relative_intensity": null, "raman_active": true, "kinetic_energy": "O 82%, Li 17%", "motion": "stretches Li–O"}, {"frequency_cm-1": 448, "symmetry": "Bu (⊥ b)", "relative_intensity": 6, "raman_active": false, "kinetic_energy": "Li 59%, O 39%", "motion": "stretches Li–O"}, {"frequency_cm-1": 448, "symmetry": "Bg", "relative_intensity": null, "raman_active": true, "kinetic_energy": "O 72%, Li 26%"}, {"frequency_cm-1": 463, "symmetry": "Au (∥ b)", "relative_intensity": 8, "raman_active": false, "kinetic_energy": "Li 89%", "motion": "stretches Li–O"}, {"frequency_cm-1": 472, "symmetry": "Bg", "relative_intensity": null, "raman_active": true, "kinetic_energy": "Li 57%, O 42%", "motion": "stretches Li–O"}, {"frequency_cm-1": 482, "symmetry": "Ag", "relative_intensity": null, "raman_active": true, "kinetic_energy": "Li 80%", "motion": "stretches Li–O"}, {"frequency_cm-1": 513, "symmetry": "Au (∥ b)", "relative_intensity": 0, "raman_active": false, "kinetic_energy": "O 97%"}, {"frequency_cm-1": 521, "symmetry": "Bu (⊥ b)", "relative_intensity": 16, "raman_active": false, "kinetic_energy": "O 75%, Li 25%"}, {"frequency_cm-1": 526, "symmetry": "Bg", "relative_intensity": null, "raman_active": true, "kinetic_energy": "O 74%, Li 26%", "motion": "stretches Li–O"}, {"frequency_cm-1": 563, "symmetry": "Au (∥ b)", "relative_intensity": 41, "raman_active": false, "kinetic_energy": "Li 87%", "motion": "stretches Li–O"}, {"frequency_cm-1": 569, "symmetry": "Ag", "relative_intensity": null, "raman_active": true, "kinetic_energy": "Li 87%", "motion": "stretches Li–O"}, {"frequency_cm-1": 574, "symmetry": "Bu (⊥ b)", "relative_intensity": 3, "raman_active": false, "kinetic_energy": "Li 81%, O 16%", "motion": "stretches Li–O"}, {"frequency_cm-1": 580, "symmetry": "Bg", "relative_intensity": null, "raman_active": true, "kinetic_energy": "Li 70%, O 28%", "motion": "stretches Li–O"}]}, "ground_state": {"method": "r²SCAN", "program": "our DFT code", "energy_above_hull_meV_per_atom": 0, "magnetic_order_without_4f_moments": "none"}, "notes_on_the_results": {"notes": ["The second strongest line, at 258 cm⁻¹, is 88% as strong as the strongest, so a small error could make them change places.", "The Born charges, as means over directions and each element's atoms, are 1.00 for Li, 3.91 for Pr and −2.46 for O. A line's dipole needn't follow from the mean Born charges, since their principal values run from −3.18 to −1.70 for O.", "The remaining notes are on the crystal's structure and ground state.", "Learned potentials relaxed some other structures of this formula and put them higher, and DFT didn't calculate them, so one may still be lower."]}, "run_times": {"this_property": ["Our DFT code, r²SCAN DFPT Γ-point phonons, permittivity and Born charges with their ground state (16 atoms, 48 k-points, 4×4×4 k-mesh for the field's response in a reduced basis, 128-point k-mesh for the sum of the electric susceptibility): 4.5 min on 16 vCPUs (AMD EPYC)."]}}